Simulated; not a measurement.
{"formula": "CeRhPb", "space_group": "P-62m", "property": "phonon-limited electrical resistivity", "method": {"name": "An attempt at harmonic phonons and their coupling to each spin's electrons by linear response in PBEsol, without spin–orbit coupling, and then at the Boltzmann equation with the spins held as they came out, whose result our own script scales to the converged plasma energies", "program": "dft"}, "notes": ["Magnons and disorder of the spins are left out. They add to the resistivity and mix the two spins' currents, the more so the nearer the ordering temperature is, which isn't calculated here. PBEsol treats the f electrons of Ce as ordinary band electrons, which is wrong where they are nearly localised. Spin–orbit coupling, which mixes the spins, is left out too, and may matter with Ce and Pb.", "These numbers are for spins that are held in order, which can itself make directions differ. If the real crystal orders only below 300 K, or not at all, then at 300 K its current isn't polarised, and any disordered moments may scatter more than the phonons do.", "It's in PBEsol since we don't run r²SCAN's linear response on magnets.", "The remaining notes are on the crystal's structure and ground state.", "r²SCAN leaves the 4f electron of trivalent Ce at the Fermi level, which can make an insulator a metal. A partly filled 4f shell has several states in r²SCAN, and a calculation can end in one that is up to 0.1 eV per atom above the lowest.", "r²SCAN can give a metal moments that are too large, or that the real one lacks, and can choose the wrong order."], "caution": "Some of these results are doubtful; see the notes after them.", "values": {"resistivity_300K_microohm_cm": null}, "structure": {"cell": {"a": 7.748, "c": 3.991}, "sites": [["Ce", "3f", 0.411, 0, 0], ["Rh", "1a", 0, 0, 0], ["Rh", "2d", "1/3", "2/3", 0.5], ["Pb", "3g", 0.7417, 0, 0.5]], "relaxed_in": "r²SCAN", "starting_structure": "a calculated one from the Materials Project"}, "ground_state": {"method": "r²SCAN", "program": "dft", "energy_above_hull_meV_per_atom": 0, "magnetic_order": "antiferromagnetic", "kind_of_order_is_decided_in_this_method": false}, "notes_on_the_results": {"notes": ["No value is given. PBEsol loses or turns 80% of its moments, so the response would be of another state than the ground state's. Either state may be the real one.", "Its moments change by 200% with the smearing and k-points of the linear response, so they are too fragile for it. Its Fermi surface has features that are too fine for the mesh. The run's numbers follow all the same. They may be far off.", "The DFT code relaxed the crystal again in PBEsol, starting from the ground state's magnetic order, where its volume is 4.8% smaller and its cell's proportions change by 3%. The moments within its atoms' spheres are 80% below the ground state's. Linear response gave its harmonic phonons and their coupling to each spin's electrons, on a mesh that stands for a supercell 11 Å wide.", "With the spins held as they came out, the Boltzmann equation gives a perfect crystal 78.8 μΩ cm from phonons at 300 K, as the inverse of its mean conductivity. Its principal values are 36.0, 158 and 251. The mean free path, weighted by the current, comes out at 10.1 nm, far over the 1.53 that λ_tr and the carriers' speeds give, so it isn't among the values. A few carriers with next to nowhere to scatter to probably swamp its mean, and may make the resistivity too low. The main carriers' path is so short that a real crystal's resistivity would begin to saturate.", "Carriers, in PBEsol: those of each spin have a plasma energy of 0.76 eV and 0.93 states per eV per atom, with λ = 0.14 and λ_tr = 0.19. λ_tr counts each collision by how much it turns the current.", "The two spins conduct alike along every direction, so the current isn't polarised.", "By Drude's formula, the resistivity is scaled from the plasma energies on the Fermi surface's mesh to the converged ones. On half as many points along each axis of that mesh, it differs by up to 25%. For a spin that carries much of the current, the density of states on the mesh for the Fermi surface is 47% above the converged one, so λ is probably about as much too high. The phonons' own mesh wasn't refined. At q = (0.25, 0, 0), q = (0.25, 0, 0.5), q = (0.25, −0.5, 0), q = (0.25, −0.5, 0.5), q = (0.5, −0.5, 0) and q = (0.5, −0.5, 0.5) in the reciprocal axes of the cell that is given, where a distortion would double the magnetic cell, the phonons are merely interpolated, so an instability there could be missed.", "The remaining notes are on the crystal's structure and ground state.", "Learned potentials relaxed some other structures of this formula and put them higher, and DFT didn't calculate them, so one may still be lower.", "The magnetic order is undecided, since the lowest states are too close to rank with confidence."], "on_the_method": {"known_error": "It leaves out magnons and disorder of the spins, and in our tests it gave 0.24 to 0.79 times the measured resistivities of seven magnets that are ordered at 300 K, and Fe's current a polarisation of 21%, against 77% measured in a film (arXiv:2412.20531), but no crystal in those tests has f electrons among its bands. Those runs had passed the checks that this one failed."}}, "run_times": {"this_property": ["PBEsol single point (18 atoms, 24 k-points, spin-polarised): 41 s on 4 vCPUs (Intel Xeon).", "PBEsol relaxation, 3 runs (18 atoms, spin-polarised): from 60 s (100 k-points, 4 steps) to 80 s (224 k-points, 2 steps) on 16 vCPUs (Intel Xeon), summing to 3.5 min.", "PBEsol DFPT electron–phonon coupling with its ground state and Boltzmann resistivity (18 atoms, 108 k-points, 4-point q-mesh, 2,048-point fine k- and q-mesh, spin-polarised): 7.9 h on 60 vCPUs (Intel Xeon).", "Together these used 476 vCPU-hours."]}}